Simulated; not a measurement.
{"formula": "Sc12Co5Zn", "space_group": "Immm", "property": "altermagnetism and spin splitting", "method": {"name": "r²SCAN", "program": "dft", "known_error": "Its classing of a given order agreed with a second analysis for all 137 antiferromagnets in our tests, so it is as sure as the calculated order and structure."}, "notes": ["The remaining notes are on the crystal's structure and ground state.", "r²SCAN puts the magnetic metals Cr, Fe and Co too low in energy beside many of their compounds, so one that has been made can seem unstable, most of all where that element is among its competing phases.", "r²SCAN can give a metal moments that are too large, or that the real one lacks, and can choose the wrong order."], "structure": {"cell": {"a": 8.689, "b": 8.613, "c": 9.148}, "sites": [["Sc", "8l", 0, 0.3074, 0.3249], ["Sc", "8m", 0.1905, 0, 0.2334], ["Sc", "8n", 0.1795, 0.2748, 0], ["Co", "2a", 0, 0, 0], ["Co", "4e", 0.3432, 0, 0], ["Co", "4j", 0.5, 0, 0.3806], ["Zn", "2c", 0.5, 0.5, 0]], "relaxed_in": "r²SCAN", "starting_structure": "a calculated one from the Alexandria database"}, "values": {"is_altermagnet": false, "largest_spin_moment_within_a_sphere_μB": 1.19}, "ground_state": {"method": "r²SCAN", "program": "dft", "energy_above_hull_meV_per_atom": 31, "magnetic_order": "antiferromagnetic"}, "notes_on_the_results": {"notes": ["In the calculated order, spins are parallel out to 2.18 Å, and opposed in all of the Co1–Co3 pairs at 4.44 Å and in none at 5.57 Å. That leaves out the Co atoms with smaller moments. An element's sites are numbered as they come in the structure. The real crystal's pattern can be another.", "It isn't an altermagnet, since a translation takes one spin's atoms to the other's, which makes the two spins' bands the same at every k-point. None of the orders that were searched is one."]}}